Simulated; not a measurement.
{"formula": "CsK2CdBr5", "space_group": "I4/mcm", "property": "Bader charges", "method": {"name": "r²SCAN+rVV10, with Bader's analysis of the density", "program": "our DFT code", "known_error": "In our tests on over 100 crystals, our DFT code's and VASP's mean charges of an element differed by 0.01 e in the median, and by about 0.3 e at most, in perchlorates, where our DFT code's match a calculation with all the electrons."}, "notes": ["Sites are numbered by element in the order of the structure's list, and are given only where an element's atoms differ by 0.05 e or more.", "A Bader charge is not an oxidation state: in a salt it's usually smaller, and in an alloy it also counts how the atoms share the space.", "Our own script averages the atoms' charges, and gives any maximum of the density on a bond between two like atoms of a non-metal or metalloid to those atoms.", "The remaining notes are on the crystal's structure and ground state.", "The gap of a halide in r²SCAN+rVV10 is typically 25 to 35% too narrow, by our tests."], "structure": {"cell": {"a": 8.937, "c": 15.373}, "sites": [["Cs", "4a", 0, 0, 0.25], ["K", "8h", 0.1554, 0.6554, 0], ["Cd", "4b", 0, 0.5, 0.25], ["Br", "4c", 0, 0, 0], ["Br", "16l", 0.1552, 0.6552, 0.3596]], "relaxed_in": "r²SCAN+rVV10", "starting_structure": "a calculated one from the Alexandria database"}, "values": {"mean_charges_e": {"Cs": 0.85, "K": 0.85, "Cd": 1.0, "Br": -0.71}, "charges_of_unlike_sites_e": {"Br1": -0.83, "Br2": -0.68}, "mean_basin_volumes_Å3": {"Cs": 38.1, "K": 21.6, "Cd": 20.6, "Br": 41.0}}, "ground_state": {"method": "r²SCAN+rVV10", "program": "our DFT code", "energy_above_hull_meV_per_atom": 24, "magnetic_order": "none"}, "run_times": {"this_property": ["Our DFT code, r²SCAN+rVV10 single point with Bader charges (18 atoms, 75 k-points): 82 s on 4 vCPUs (Intel Xeon)."]}}